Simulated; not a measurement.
{"formula": "LaAgAu4Ga2", "space_group": "R-3m", "property": "electric field gradients and quadrupole couplings", "method": {"name": "r²SCAN", "program": "dft", "known_error": "In our tests on 74 crystals, 83 quadrupole couplings of various elements lay typically 10% from the measured ones, and within 25% four times in five, though small ones can be far off."}, "notes": ["The gradients are for atoms at rest. Vzz is the tensor's principal value of largest size. A coupling is the size of eQVzz/h, for the isotope's tabulated quadrupole moment Q (Stone, IAEA, INDC(NDS)-0833, 2021). A site's number counts its element's sites in the structure's order. The gradients are calculated with harder PAW data than usual, which can change the gradients at elements other than Au by about a tenth.", "Spin–orbit coupling is left out, which can move the gradients at and beside Au. In our tests it moved some heavy elements' by next to nothing, and Bi's in Bi₂Se₃ by over half."], "caution": "Some of these results are doubtful; see the notes after them.", "values": {"sites": {"La": {"Vzz_1e21_V_per_m2": 0.76, "asymmetry": 0.0, "isotope": "139La", "quadrupole_coupling_size_MHz": 3.79, "highest_NQR_line_MHz": 0.811}, "Ag": {"Vzz_1e21_V_per_m2": 2.57, "asymmetry": 0.0}, "Ga": {"Vzz_1e21_V_per_m2": 5.1, "asymmetry": 0.0, "isotope": "69Ga", "quadrupole_coupling_size_MHz": 21.1, "highest_NQR_line_MHz": 10.5}}}, "structure": {"cell": {"a": 4.444, "c": 28.209}, "sites": [["La", "3a", 0, 0, 0], ["Ag", "3b", 0, 0, 0.5], ["Au", "6c", 0, 0, 0.1261], ["Au", "6c", 0, 0, 0.3974], ["Ga", "6c", 0, 0, 0.2405]], "relaxed_in": "r²SCAN", "starting_structure": "a calculated one from the Alexandria database"}, "ground_state": {"method": "r²SCAN", "program": "dft", "energy_above_hull_meV_per_atom": 96, "magnetic_order": "none"}, "notes_on_the_results": {"notes": ["At Au2, a coarser mesh of k-points changes the gradient by 20%.", "By Löwdin's projections, Au1's d orbitals hold 9.69 electrons, and dxy + dx²−y² − (dxz + dyz)/2 − dz² is −0.03, with z along the axis of Vzz; Au2's d orbitals hold 9.60 electrons, and dxy + dx²−y² − (dxz + dyz)/2 − dz² is −0.03, with z along the axis of Vzz. These counts move charge from anions to cations, so they compare only between sites with like neighbours, and to about 0.03 electron. A positive imbalance makes Vzz more positive, but uneven p orbitals, which aren't counted, often outweigh it.", "At La, Ag and Ga, a coarser mesh of k-points may change the gradient by up to a quarter, or by 0.04 × 10²¹ V/m² where it is small."]}, "run_times": {"this_property": ["r²SCAN single point with electric field gradients, 2 runs (8 atoms, 800 eV cutoff): 28 s (1,372 k-points) and 93 s (2,700 k-points) on 16 vCPUs.", "r²SCAN single point (8 atoms, 722 k-points): 18 s on 4 vCPUs (AMD EPYC).", "Together these used 33 vCPU-minutes."]}}